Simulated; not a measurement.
{"formula": "ScCu2", "space_group": "I4/mmm", "property": "a structure, formation energy and energy above competing phases from up to four learned potentials", "method": {"name": "a look by learned potentials, starting from the crystal as relaxed in r²SCAN", "program": "UPET 0.3.1; MACE 0.3.16; ASE 3.30", "run_in": "the learned potential PET-MAD", "as_run": ["Learned potentials relaxed the crystal again, with its symmetry kept, so the structure and all values here come from their relaxations and not from DFT's. They give no moments and no gap. This is PET-MAD's structure."], "in_general": "Up to four learned potentials, and not DFT, relax the crystal, its elements and its likeliest competing phases: PET-MAD 1.6 and PET-OMATPES, which learned r²SCAN, and PET-OMat and MACE-MPA-0, which learned PBE. The first that suits it gives the values. None has dispersion or tells magnetic orders apart. For nine in ten dense, nonmagnetic crystals, volume was within 1% of r²SCAN's, and energy above competing phases within 25 meV per atom. ASE relaxes each structure, and our own scripts compare their energies. A gas is taken as a solid, with a fixed correction to r²SCAN's gas in the potentials that learned that functional."}, "notes": ["potential | learned from | space group | volume (Å³ per atom) | formation energy (eV per atom) | height above the lowest mixture (meV per atom) | height above the formula's lowest other listed structure (meV per atom)", "Fixed settings of the potentials' relaxations of a crystal and its competing phases, unless a run says otherwise: BFGS moves the atoms and the cell together, in steps of up to 0.15 Å, until the forces are under 0.003 eV/Å or ten energies in a row lie within 0.04 meV per atom. It stops after 300 steps, or fewer in a cell of over 20 atoms, and has then settled only if its energy moved by under 2 meV per atom in the last fifth of those steps."], "structure": {"cell": {"a": 3.269, "c": 8.327}, "sites": [["Sc", "2a", 0, 0, 0], ["Cu", "4e", 0, 0, 0.3253]], "relaxed_in": "r²SCAN", "starting_structure": "a calculated one from the Materials Project"}, "values": {"volume_in_a_learned_potential_at_its_own_relaxed_structure_in_Å³_per_atom": 14.92, "formation_energy_in_a_learned_potential_at_its_own_relaxed_structures_in_eV_per_atom": -0.254, "energy_above_competing_phases_in_a_learned_potential_at_its_own_relaxed_structures_in_meV_per_atom": 9}, "notes_on_the_results": {"notes": ["Learned potentials relaxed the crystal again, with its symmetry kept, so the structure and all values here come from their relaxations and not from DFT's. They give no moments and no gap. This is PET-MAD's structure.", "Relaxed ScCu₂: space group I4/mmm, 3 atoms in the primitive cell, 14.92 Å³ per atom, 6.38 g/cm³", "{\"group\": \"I4/mmm\", \"cell\": {\"a\": 3.266, \"c\": 8.393}, \"sites\": [[\"Sc\", \"2a\", 0, 0, 0], [\"Cu\", \"4e\", 0, 0, 0.3231]]}", "Neighbours: Sc has 10 Cu (2 at 2.71 and 8 at 2.75 Å) and 4 Sc at 3.27 Å. Cu has 5 Cu (4 at 2.61 and 1 at 2.97 Å) and 5 Sc (1 at 2.71 and 4 at 2.75 Å).", "PET-MAD | r²SCAN | I4/mmm | 14.92 | −0.254 | 9 | 8", "PET-OMATPES | r²SCAN | I4/mmm | 14.87 | −0.238 | −3 | 2", "PET-OMat | PBE | I4/mmm | 15.15 | −0.258 | −11 | −1", "MACE-MPA-0 | PBE | I4/mmm | 15.21 | −0.254 | −5 | 0", "Each potential's energies are on its own scale. It relaxed the elements too, and the listed phases that were likeliest to compete: 7 compounds of other formulas and 2 other structures of this formula. In PET-MAD the energy above these competing phases is 9 meV per atom, which is the height above the mixture.", "In PET-MAD, PET-OMat and MACE-MPA-0, the lowest mixture is 59% Sc₇Cu₁₀ (structure by analogy, space group Cmce) and 41% Sc₂Cu₇ (from our own calculations, space group C2/m), by atoms. In PET-OMATPES, it is 60% Sc₂Cu₇ (from our own calculations, space group C2/m) and 40% ScCu (from the Materials Project, space group Pm-3m), by atoms. In each potential, the formula's lowest other listed structure is ScCu₂ (structure by analogy, space group Cmcm).", "Relaxing the crystal took 11 steps in PET-MAD, 7 steps in PET-OMATPES (from PET-MAD's result), 5 steps in PET-OMat and 5 steps in MACE-MPA-0."]}, "run_times": {"this_calculation": ["The learned potentials MACE-MPA-0, PET-MAD, PET-OMat and PET-OMATPES, relaxation in each, 14 runs: from 15 s (3 atoms) to 37 s (34 atoms) on 4 vCPUs, summing to 6.4 min."]}}